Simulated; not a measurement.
{"formula": "AgAlS2", "space_group": "I-42d", "property": "piezoelectric response", "method": {"name": "r²SCAN, from the Berry phases and stresses of strained cells, the Born charges and the vibrations at Γ, at 0 K", "program": "dft", "known_error": "In our tests of r²SCAN on three crystals like wurtzite, d₃₃ was 2 to 20% from the measured one, and a soft crystal's coefficients, or those whose electrons' and atoms' parts largely cancel, can be much further off."}, "notes": ["The coefficients are the independent ones of one domain, in Voigt's notation, with x along a and y in the plane of a and b. e is for a held strain, and d for a free crystal.", "The remaining notes are on the crystal's structure and ground state.", "r²SCAN puts Cu's and Ag's filled d levels too high, so such a compound's gap is typically 0.6 to 1.1 eV too narrow, and can close."], "structure": {"cell": {"a": 5.731, "c": 10.342}, "sites": [["Ag", "4a", 0, 0, 0], ["Al", "4b", 0, 0, 0.5], ["S", "8d", 0.2952, 0.25, 0.125]], "relaxed_in": "r²SCAN", "starting_structure": "a measured one from the Crystallography Open Database"}, "values": {"largest_longitudinal_e_C_per_m2": 0.31, "largest_longitudinal_d_pC_per_N": 6.2, "largest_shear_d_pC_per_N": 13.5, "size_of_hydrostatic_d_pC_per_N": 0.0, "largest_longitudinal_g_mV_m_per_N": 87.2, "largest_thickness_coupling_k2_percent": 1.3, "largest_shear_thickness_coupling_k2_percent": 6.1, "largest_clamped_film_e31f_C_per_m2": 0.37, "largest_harvesting_figure_GPa": 2.0, "e_C_per_m2": {"e14": 0.33, "e36": 0.16}, "d_pC_per_N": {"d14": 13.5, "d36": 4.9}, "elastic_constants_GPa": {"C11": 92.2, "C12": 61.3, "C13": 61.5, "C33": 82.8, "C44": 24.3, "C66": 32.1}}, "ground_state": {"method": "r²SCAN", "program": "dft", "energy_above_hull_meV_per_atom": 0, "magnetic_order": "none"}, "notes_on_the_results": {"notes": ["The longitudinal e is largest in size along (x, y, z) = (0.58, 0.58, 0.58), at +0.31 C/m². Of that, −0.61 comes from the electrons with the atoms held, and +0.92 from the atoms' shifts.", "A plate's most nearly longitudinal thickness vibration has a coupling k² of up to 1.3%, with the plate's normal along (x, y, z) = (0.57, 0.57, 0.60). Along it, the static permittivity with the cell held is 7.6, and the stiffness against stretching is 106 GPa. A shear thickness vibration's k² is up to 6.1%, with the normal along the lattice's [110].", "In a film that its substrate holds in the plane, the transverse coefficient e₃₁,f, which is the charge on its faces for a stretch in the plane, is up to 0.37 C/m² in size, with the film's normal along (x, y, z) = (0.56, 0.56, 0.61). The harvesting figure e₃₁,f²/ε is up to 2.0 GPa, with the normal along (x, y, z) = (0.56, 0.56, 0.61), where the film's relative permittivity is 7.7.", "In size, the largest longitudinal d is 6.2 pC/N, along (x, y, z) = (0.58, 0.58, 0.58). The largest voltage coefficient g of a plate with electrodes on its faces, which is d over the free crystal's permittivity, both along its normal, is 87.2 mV m/N, along (x, y, z) = (0.57, 0.57, 0.59). The largest shear coefficient of any cut is 13.5 pC/N in size, with the field along a, and the shear in the plane normal to the field. The crystal isn't polar, so an equal pressure on all sides gives no polarisation."]}, "run_times": {"this_property": ["r²SCAN DFPT Γ-point phonons, permittivity and Born charges with their ground state (8 atoms, 5×5×5 k-mesh, 6×6×6 k-mesh for the field's response in a reduced basis): 2.1 min on 16 vCPUs (AMD EPYC).", "r²SCAN single point with Berry-phase polarisation, 5 runs (8 atoms, 5×5×5 k-mesh): 7 to 42 s each on 4 vCPUs, summing to 93 s.", "Together these used 40 vCPU-minutes."]}}